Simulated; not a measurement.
{"formula": "La6Cu8P8O3", "space_group": "C222", "property": "plasma frequency and Fermi velocity", "method": {"name": "r²SCAN", "program": "The DFT code and BoltzTraP2 26.3.1", "known_error": "In our tests on 28 metals, its plasma frequencies missed the measured ones by 13% in the median and were mostly too high, most of all in the magnets Fe and FeSn, at 1.7 and 2.6 times the measured."}, "notes": ["BoltzTraP2 interpolated the bands from 11460 irreducible k-points. The sums over the Fermi surface are at 300 K, without spin–orbit coupling. The plasma frequency is Drude's, unscreened. All electrons are taken to have one mean free path λ, which isn't calculated. Correlations that make electrons heavier are left out.", "The remaining notes are on the crystal's structure and ground state.", "r²SCAN binds monovalent Cu in oxides too weakly against divalent Cu and the metal, by about 0.1 eV for each Cu atom in our test against measurement. So it makes Cu₂O unstable against CuO and Cu, though the real one is stable.", "r²SCAN puts Cu's and Ag's filled d levels too high, so such a compound's gap is typically 0.6 to 1.1 eV too narrow, and can close."], "structure": {"cell": {"a": 5.687, "b": 26.515, "c": 5.687}, "sites": [["La", "4k", 0.25, 0.25, 0.2501], ["La", "8l", 0.2336, 0.4486, 0.7663], ["Cu", "4g", 0, 0.1553, 0], ["Cu", "4g", 0, 0.3446, 0], ["Cu", "4h", 0, 0.1566, 0.5], ["Cu", "4h", 0, 0.3446, 0.5], ["P", "8l", 0.246, 0.1088, 0.2541], ["P", "8l", 0.2498, 0.2932, 0.7507], ["O", "2a", 0, 0, 0], ["O", "2b", 0, 0.5, 0], ["O", "2c", 0.5, 0, 0.5]], "relaxed_in": "r²SCAN", "starting_structure": "a guess, made by putting other elements into another crystal's structure, and relaxing or resizing it with learned potentials"}, "values": {"plasma_frequency_eV": 1.77, "rms_fermi_velocity_1e5_m_per_s": 3.8, "resistivity_times_mean_free_path_1e-16_ohm_m2": 68.2, "lowest_plasma_frequency_eV": 0.64, "highest_plasma_frequency_eV": 2.12, "resistivity_times_mean_free_path_along_best_axis_1e-16_ohm_m2": 48.3, "resistivity_times_mean_free_path_along_worst_axis_1e-16_ohm_m2": 375}, "ground_state": {"method": "r²SCAN", "program": "dft", "energy_above_hull_meV_per_atom": 22, "magnetic_order": "none"}, "notes_on_the_results": {"notes": ["The plasma frequency is 2.12 eV along c, 2.12 along a and 0.64 along b, with a root mean square of 1.77. On their own k-mesh, these sums have 0.14 states per eV and atom at the Fermi level.", "The resistivity times λ is 48.3 × 10⁻¹⁶ Ω m² along a, 48.4 along c and 375 along b, with a harmonic mean of 68.2."]}, "run_times": {"this_property": ["r²SCAN single point with band energies, 38 runs (25 atoms, 100 k-points): from 33 s (bands at 43 k-points) to 10 min (bands at 320 k-points) on 16 vCPUs, summing to 1.9 h.", "BoltzTraP2, band interpolation and Boltzmann transport, 5 runs (25 atoms, 5 bands): from 3 s (43 irreducible k-points) to 23 s (1,573 irreducible k-points) on 4 vCPUs (AMD EPYC), summing to 39 s.", "BoltzTraP2, band interpolation and Boltzmann transport, 2 runs (25 atoms, 5 bands): 61 s (4,272 irreducible k-points) and 7.6 min (11,460 irreducible k-points) on 32 vCPUs (AMD EPYC).", "Together these used 35 vCPU-hours."]}}